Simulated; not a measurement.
{"formula": "Y4SiTe2Se", "space_group": "P2/m", "property": "orbital make-up of the electronic states", "method": {"name": "r²SCAN+rVV10, with Löwdin's projections of the states", "program": "our DFT code", "known_error": "In our tests on 61 crystals, our DFT code and VASP agreed within 0.05 eV on a centre and 1 point on a share nine times in ten, but another choice of orbitals often changes a share by 10 to 60% of itself, and typically moves a centre by 0.1 eV, or by 0.3 for an early metal's d and 0.7 for a metal's p."}, "notes": ["Our DFT code projects the states on free atoms' orbitals, made orthogonal by Löwdin's method, and our own script averages over energy, so counts and shares are approximate.", "A shell's centre is the mean energy of the middle 80% of its filled states, over all its element's atoms, and its marks are the means around their 10% and 90% points. Its count includes its share of the bonds, so a formally empty shell has one too.", "Energies are from the Fermi level, and states are counted down to −17 eV. A shell may have gaps between its marks, so its centre is a mean and needn't be a level. Weight in a distant band can pull a mark far out, and the centre too.", "Densities of states are of both spins, and are converged to about 5%, except beside narrow peaks and in dips. Those at the Fermi level are averaged over about 0.1 eV, so beside a steep edge they take in its tail.", "The rest of the states lies in shells that aren't named, such as most elements' outer s, or in no orbital, as between the atoms. Most metals' empty p shells aren't projected on, so their neighbours' counts and shares take in part of that weight.", "The d shell of Y is wide enough to take in part of the neighbours' states, so its weight in the filled states and at the Fermi level can be too high.", "These states are calculated without spin–orbit coupling, which would split Se 4p and Te 5p."], "values": {"filled_shells": {"Y 4d": {"electrons_per_atom": 2.1, "centre_eV": -3.2, "lower_mark_eV": null, "upper_mark_eV": -0.4}, "Si 3p": {"electrons_per_atom": 3.3, "centre_eV": -2.09, "lower_mark_eV": -3.5, "upper_mark_eV": -1.5}, "Te 5s": {"electrons_per_atom": 1.6, "centre_eV": -12.45, "lower_mark_eV": -12.8, "upper_mark_eV": -11.9}, "Te 5p": {"electrons_per_atom": 4.6, "centre_eV": -4.07, "lower_mark_eV": -5.4, "upper_mark_eV": -2.8}, "Se 4p": {"electrons_per_atom": 4.6, "centre_eV": -4.99, "lower_mark_eV": -5.7, "upper_mark_eV": -3.8}}, "states_at_the_fermi_level_per_eV_per_atom": 0.36, "mean_states_per_eV_per_atom_in_ranges_from_the_fermi_level": {"−1.5 to 0 eV": 0.2, "−0.3 to 0 eV": 0.37, "0 to 0.3 eV": 0.35, "0 to 1.5 eV": 0.52}, "shares_at_the_fermi_level_percent": {"Y 4d": 83, "Te 5p": 6, "Si 3p": 3, "Se 4p": 2, "the rest": 6}, "states_at_the_fermi_level_per_eV_per_atom_of_its_element": {"Y 4d": 0.6, "Si 3p": 0.094, "Te 5s": 0.003, "Te 5p": 0.083, "Se 4p": 0.05}}, "structure": {"cell": {"a": 7.254, "b": 4.186, "c": 7.441, "beta": 108.98}, "sites": [["Y", "2m", 0.2493, 0, 0.7802], ["Y", "2n", 0.2308, 0.5, 0.2183], ["Si", "1a", 0, 0, 0], ["Te", "1f", 0, 0.5, 0.5], ["Te", "1g", 0.5, 0, 0.5], ["Se", "1e", 0.5, 0.5, 0]], "relaxed_in": "r²SCAN+rVV10", "starting_structure": "a calculated one from the Alexandria database"}, "ground_state": {"method": "r²SCAN+rVV10", "program": "our DFT code", "energy_above_hull_meV_per_atom": 0, "magnetic_order": "none"}, "notes_on_the_results": {"notes": ["Part of Y 4d lies far down, among the s bands, which pull its lower mark down to −8.5 eV, so that isn't given as a value.", "Within 1.5 eV of the Fermi level the density of states, per eV and atom and averaged over about 0.1 eV, is highest (0.79) at the upper end of that range. Within 1.5 eV of the Fermi level it is lowest (0.067) at −1.10 eV."]}, "run_times": {"this_property": ["Our DFT code, r²SCAN+rVV10 single point with density of states (8 atoms, 225 k-points, 1,600-point k-mesh for the density of states): 31 s on 16 vCPUs (AMD EPYC)."]}}